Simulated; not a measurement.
{"formula": "PtAg6", "space_group": "R-3m", "property": "plasma frequency and Fermi velocity", "method": {"name": "r²SCAN", "program": "The DFT code and BoltzTraP2 26.3.1", "known_error": "In our tests on 28 metals, its plasma frequencies missed the measured ones by 13% in the median and were mostly too high, most of all in the magnets Fe and FeSn, at 1.7 and 2.6 times the measured."}, "notes": ["BoltzTraP2 interpolated the bands from 168 irreducible k-points. The sums over the Fermi surface are at 300 K, without spin–orbit coupling. The plasma frequency is Drude's, unscreened. All electrons are taken to have one mean free path λ, which isn't calculated. Correlations that make electrons heavier are left out."], "structure": {"cell": {"a": 4.581, "c": 19.658}, "sites": [["Pt", "3a", 0, 0, 0], ["Ag", "6c", 0, 0, 0.1415], ["Ag", "6c", 0, 0, 0.2853], ["Ag", "6c", 0, 0, 0.4272]], "relaxed_in": "r²SCAN", "starting_structure": "a calculated one from the Alexandria database"}, "values": {"plasma_frequency_eV": 6.67, "rms_fermi_velocity_1e5_m_per_s": 11.0, "resistivity_times_mean_free_path_1e-16_ohm_m2": 12.7, "lowest_plasma_frequency_eV": 6.45, "highest_plasma_frequency_eV": 6.78, "resistivity_times_mean_free_path_along_best_axis_1e-16_ohm_m2": 12.3, "resistivity_times_mean_free_path_along_worst_axis_1e-16_ohm_m2": 13.6}, "ground_state": {"method": "r²SCAN", "program": "dft", "energy_above_hull_meV_per_atom": 49, "magnetic_order": "none"}, "notes_on_the_results": {"notes": ["The plasma frequency is 6.78 eV in the ab plane and 6.45 along c, with a root mean square of 6.67. On their own k-mesh, these sums have 0.24 states per eV and atom at the Fermi level.", "The resistivity times λ is 12.3 × 10⁻¹⁶ Ω m² in the ab plane and 13.6 along c, with a harmonic mean of 12.7."]}, "run_times": {"this_property": ["r²SCAN single point with band energies, 2 runs (7 atoms, 392 k-points): 13 s (bands at 80 k-points) and 16 s (bands at 168 k-points) on 4 vCPUs (AMD EPYC).", "r²SCAN single point with band energies (7 atoms, 392 k-points, bands at 320 k-points): 12 s on 16 vCPUs (AMD EPYC).", "BoltzTraP2, band interpolation and Boltzmann transport, 2 runs (7 atoms): 6 s (3 bands, 80 irreducible k-points) and 6 s (4 bands, 168 irreducible k-points) on 4 vCPUs (AMD EPYC).", "Together these used 5.9 vCPU-minutes."]}}